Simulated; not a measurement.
{"formula": "Ti2Pd2InAl", "space_group": "P-6m2", "property": "magnetic moments under pressure", "method": {"name": "r²SCAN, from cells of slightly less and more volume with the shape and atoms relaxed, at 0 K", "program": "dft", "known_error": "In our tests of r²SCAN on three strongly magnetic metals, the net moment's fall with pressure was within 12% of the measured one in two of them, but three times too small in YFe₂, and in 29 crystals whose d ln m/d ln V was 1 or more, another meta-GGA found no magnetic order in half, and typically differed by a factor of two in the rest."}, "notes": ["The remaining notes are on the crystal's structure and ground state.", "r²SCAN can give a metal moments that are too large, or that the real one lacks, and can choose the wrong order."], "values": {"log_moment_slope_with_log_volume": 2.99, "hydrostatic_bulk_modulus_GPa": 134}, "structure": {"cell": {"a": 4.527, "c": 5.552}, "sites": [["Ti", "2g", 0, 0, 0.2381], ["Pd", "1c", "1/3", "2/3", 0], ["Pd", "1f", "2/3", "1/3", 0.5], ["In", "1d", "1/3", "2/3", 0.5], ["Al", "1e", "2/3", "1/3", 0]], "relaxed_in": "r²SCAN", "starting_structure": "a calculated one from the Open Quantum Materials Database"}, "ground_state": {"method": "r²SCAN", "program": "dft", "energy_above_hull_meV_per_atom": 31, "magnetic_order": "antiferromagnetic"}, "notes_on_the_results": {"notes": ["With 2% less and more volume (steps of 0.02 in ln V), and the shape and atoms relaxed, in the same magnetic order, the pressure changes by +2.79 and −2.56 GPa, which is a bulk modulus of 134 GPa. Each 1% of volume changes a by 0.25% and c by 0.49%.", "The integral of the spin density's size, which is 0.26 μB per atom, changes by −6.14% when squeezed and by +5.81% when stretched, so d ln m/d ln V is 2.99."]}, "run_times": {"this_property": ["r²SCAN relaxation in a fixed cell, 6 runs (24 atoms, 275 k-points, spin-polarised): from 58 s (1 step) to 5.4 min (3 steps) on 16 vCPUs, summing to 17 min."]}}